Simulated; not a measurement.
{"formula": "La(CO3)F", "space_group": "P-62m", "property": "effective masses", "method": {"name": "r²SCAN without spin–orbit coupling or phonons, as the bare bands' conductivity masses, averaged over each edge's carriers at 300 K", "program": "The DFT code and BoltzTraP2 26.3.1", "known_error": "We have no test on bands as narrow as its electrons', whose masses depend strongly on the functional, and whose real carriers often hop as small polarons, while in our tests the holes' masses of nine semiconductors were 13% off HSE06's."}, "notes": ["A carrier's mass is the harmonic mean over directions.", "The distance to the next band is the least at one k-point, among the states within 0.1 eV of the edge.", "A density-of-states mass gives the effective density of states at 300 K, and can lie under the conductivity mass where a band isn't parabolic.", "Values are capped at 50 mₑ. A heavier mass is only rough, and the interpolation's noise can make it far too light.", "The remaining notes are on the crystal's structure and ground state.", "The gap in r²SCAN is typically 20 to 30% too narrow, by our tests."], "caution": "Some of these results are doubtful; see the notes after them.", "values": {"electron_mass_mₑ": 24, "electron_masses_by_direction_mₑ": {"in the ab plane": 22, "along c": 32}, "electron_density_of_states_mass_mₑ": 21, "effective_density_of_conduction_states_at_300_K_per_cm3": 2.5e+21, "conduction_bottom_at": "Γ", "distance_to_the_next_conduction_band_eV": 0.0, "hole_mass_mₑ": 2.6, "hole_masses_by_direction_mₑ": {"in the ab plane": "over 50", "along c": 0.89}, "hole_density_of_states_mass_mₑ": 11, "effective_density_of_valence_states_at_300_K_per_cm3": 9.1e+20, "valence_top_at": "M", "distance_to_the_next_valence_band_eV": 0.0}, "structure": {"cell": {"a": 7.255, "c": 4.922}, "sites": [["La", "3f", 0.3272, 0, 0], ["C", "3g", 0.6014, 0, 0.5], ["O", "3g", 0.423, 0, 0.5], ["O", "6i", 0.6851, 0, 0.2714], ["F", "1a", 0, 0, 0], ["F", "2c", "1/3", "2/3", 0]], "relaxed_in": "r²SCAN", "starting_structure": "a calculated one from the Materials Project"}, "ground_state": {"method": "r²SCAN", "program": "dft", "energy_above_hull_meV_per_atom": 0, "magnetic_order": "none"}, "notes_on_the_results": {"notes": ["Two bands meet at the conduction bottom.", "Holes, whose edge lies at M: 110 mₑ in the ab plane and 0.89 along c, with a harmonic mean of 2.62. Their density-of-states mass, with all bands and valleys, is 10.9 mₑ. At the edge's own wavevector, the next band lies 0.05 eV lower. Among the states within 0.1 eV of the edge, that vertical distance falls to zero.", "HSE06 puts the conduction bottom at L, so the electrons' masses may differ from these."]}, "run_times": {"this_property": ["r²SCAN single point with band energies (18 atoms, 80 k-points, bands at 35 k-points): 36 s on 4 vCPUs (Intel Xeon).", "r²SCAN single point with band energies, 4 runs (18 atoms, 80 k-points): from 28 s (bands at 102 k-points) to 76 s (bands at 320 k-points) on 16 vCPUs (Intel Xeon), summing to 3.5 min.", "BoltzTraP2, band interpolation and Boltzmann transport (18 atoms, 24 bands, 303 irreducible k-points): 11 s on 4 vCPUs (AMD EPYC).", "Together these used 58 vCPU-minutes."]}}